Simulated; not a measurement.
{"formula": "C10H10N2O", "space_group": "P-1", "property": "electric field gradients and quadrupole couplings", "method": {"name": "r²SCAN+rVV10", "program": "dft", "known_error": "In our tests on 74 crystals, 83 quadrupole couplings of various elements lay typically 10% from the measured ones, and within 25% four times in five, though small ones can be far off."}, "notes": ["The gradients are for atoms at rest. Vzz is the tensor's principal value of largest size. A coupling is the size of eQVzz/h, for the isotope's tabulated quadrupole moment Q (Stone, IAEA, INDC(NDS)-0833, 2021). A site's number counts its element's sites in the structure's order.", "Our tests had no ²H, and no ¹⁴N in a molecule. Where water or a CH₃, NH₃ or NH₄ group turns, a measured coupling is an average, and can be far smaller.", "The remaining notes are on the crystal's structure and ground state.", "In a crystal of molecules, the gap in r²SCAN+rVV10 was typically 35 to 45% narrower than by G₀W₀ in our tests."], "caution": "Some of these results are doubtful; see the notes after them.", "structure": {"cell": {"a": 5.603, "b": 7.489, "c": 10.144, "alpha": 107.26, "beta": 101.13, "gamma": 95.28}, "sites": [["C", "2i", -0.0079, 0.4323, 0.3021], ["C", "2i", 0.0358, 0.2986, 0.0604], ["C", "2i", 0.0641, 0.8243, 0.0874], ["C", "2i", 0.1, 0.6898, 0.8359], ["C", "2i", 0.2223, 0.5437, 0.3395], ["C", "2i", 0.2318, 0.0447, 0.3755], ["C", "2i", 0.2675, 0.4126, 0.0998], ["C", "2i", 0.3208, 0.9321, 0.1286], ["C", "2i", 0.3601, 0.5329, 0.2374], ["C", "2i", 0.3931, 0.0726, 0.2796], ["H", "2i", 0.0978, 0.0931, 0.6198], ["H", "2i", 0.1188, 0.5588, 0.6203], ["H", "2i", 0.2804, 0.7745, 0.8625], ["H", "2i", 0.2967, 0.6402, 0.4462], ["H", "2i", 0.3876, 0.2179, 0.2787], ["H", "2i", 0.3719, 0.4057, 0.0196], ["H", "2i", 0.3377, 1.0078, 0.0529], ["H", "2i", 0.4191, 0.9307, 0.6676], ["H", "2i", 0.4493, 0.83, 0.1144], ["H", "2i", 0.4602, 0.3804, 0.7338], ["O", "2i", 0.289, 0.1294, 0.5047], ["N", "2i", 0.0142, 0.9283, 0.3151], ["N", "2i", 0.075, 0.175, 0.8251]], "relaxed_in": "r²SCAN+rVV10", "starting_structure": "a measured one from the Crystallography Open Database"}, "values": {"sites": {"C1": {"Vzz_1e21_V_per_m2": 2.97, "asymmetry": 0.16}, "C2": {"Vzz_1e21_V_per_m2": 2.5, "asymmetry": 0.48}, "C3": {"Vzz_1e21_V_per_m2": 2.41, "asymmetry": 0.22}, "C4": {"Vzz_1e21_V_per_m2": 2.84, "asymmetry": 0.16}, "C5": {"Vzz_1e21_V_per_m2": 3.15, "asymmetry": 0.08}, "C6": {"Vzz_1e21_V_per_m2": 3.78, "asymmetry": 0.56}, "C7": {"Vzz_1e21_V_per_m2": 3.0, "asymmetry": 0.15}, "C8": {"Vzz_1e21_V_per_m2": 0.78, "asymmetry": 0.79}, "C9": {"Vzz_1e21_V_per_m2": 3.24, "asymmetry": 0.01}, "C10": {"Vzz_1e21_V_per_m2": -0.86, "asymmetry": 0.9}, "H1": {"Vzz_1e21_V_per_m2": 2.66, "asymmetry": 0.24, "isotope": "2H", "quadrupole_coupling_size_MHz": 0.184, "highest_NQR_line_MHz": 0.149}, "H2": {"Vzz_1e21_V_per_m2": 2.89, "asymmetry": 0.07, "isotope": "2H", "quadrupole_coupling_size_MHz": 0.2, "highest_NQR_line_MHz": 0.153}, "H3": {"Vzz_1e21_V_per_m2": 2.92, "asymmetry": 0.08, "isotope": "2H", "quadrupole_coupling_size_MHz": 0.202, "highest_NQR_line_MHz": 0.155}, "H4": {"Vzz_1e21_V_per_m2": 2.9, "asymmetry": 0.04, "isotope": "2H", "quadrupole_coupling_size_MHz": 0.2, "highest_NQR_line_MHz": 0.153}, "H5": {"Vzz_1e21_V_per_m2": 2.67, "asymmetry": 0.04, "isotope": "2H", "quadrupole_coupling_size_MHz": 0.185, "highest_NQR_line_MHz": 0.14}, "H6": {"Vzz_1e21_V_per_m2": 2.91, "asymmetry": 0.04, "isotope": "2H", "quadrupole_coupling_size_MHz": 0.201, "highest_NQR_line_MHz": 0.153}, "H7": {"Vzz_1e21_V_per_m2": 2.71, "asymmetry": 0.04, "isotope": "2H", "quadrupole_coupling_size_MHz": 0.188, "highest_NQR_line_MHz": 0.143}, "H8": {"Vzz_1e21_V_per_m2": 2.76, "asymmetry": 0.05, "isotope": "2H", "quadrupole_coupling_size_MHz": 0.191, "highest_NQR_line_MHz": 0.146}, "H9": {"Vzz_1e21_V_per_m2": 2.65, "asymmetry": 0.04, "isotope": "2H", "quadrupole_coupling_size_MHz": 0.183, "highest_NQR_line_MHz": 0.139}, "H10": {"Vzz_1e21_V_per_m2": 2.85, "asymmetry": 0.03, "isotope": "2H", "quadrupole_coupling_size_MHz": 0.197, "highest_NQR_line_MHz": 0.15}, "O": {"Vzz_1e21_V_per_m2": -13.6, "asymmetry": 0.43, "isotope": "17O", "quadrupole_coupling_size_MHz": 8.44, "highest_NQR_line_MHz": 2.45}, "N1": {"Vzz_1e21_V_per_m2": -7.72, "asymmetry": 0.85, "Vzz_axis": "at 89° to the line to its nearest atom, an H", "isotope": "14N", "quadrupole_coupling_size_MHz": 3.81, "highest_NQR_line_MHz": 3.67}, "N2": {"Vzz_1e21_V_per_m2": -10.4, "asymmetry": 0.48, "Vzz_axis": "at 42° to its shortest bond (to C)", "isotope": "14N", "quadrupole_coupling_size_MHz": 5.15, "highest_NQR_line_MHz": 4.48}}}, "ground_state": {"method": "r²SCAN+rVV10", "program": "dft", "energy_above_hull_meV_per_atom": 200, "magnetic_order": "none"}, "notes_on_the_results": {"notes": ["By Löwdin's projections, N1's p orbital along the axis of Vzz holds 1.57 electrons, and the two across it 1.19 each on average; N2's p orbital along the axis of Vzz holds 1.58 electrons, and the two across it 1.10 each on average. These counts move charge from anions to cations, so they compare only between sites with like neighbours, and to about 0.03 electron. In our tests such counts followed large changes of a gradient, but not always those of about 10%.", "Where the asymmetry is near 1, Vzz's sign and axis say little.", "The remaining notes are on the crystal's structure and ground state.", "Its volume ends 8% smaller and its cell's b ends 8% shorter than in the measured structure from which it began. The calculation leaves out thermal and zero-point expansion."]}, "run_times": {"this_property": ["r²SCAN+rVV10 single point with electric field gradients (46 atoms, 120 k-points): 10 s on 16 vCPUs (AMD EPYC).", "r²SCAN+rVV10 single point (46 atoms, 120 k-points): 35 s on 16 vCPUs (Intel Xeon).", "Together these used 12 vCPU-minutes."]}}